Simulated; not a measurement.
{"formula": "Ba2Cu3O4Cl2", "space_group": "I4/mmm", "property": "Bader charges", "method": {"name": "r²SCAN+U (U = 3 eV on Cu), with Bader's analysis of the density", "program": "our DFT code", "known_error": "In our tests on over 100 crystals, our DFT code's and VASP's mean charges of an element differed by 0.01 e in the median, and by about 0.3 e at most, in perchlorates, where our DFT code's match a calculation with all the electrons."}, "notes": ["A Bader charge is not an oxidation state: in a salt it's usually smaller, and in an alloy it also counts how the atoms share the space.", "Our own script averages the atoms' charges, and gives any maximum of the density on a bond between two like atoms of a non-metal or metalloid to those atoms.", "The remaining notes are on the crystal's structure and ground state.", "In our tests on ten oxides and oxychlorides of divalent Cu, the gap in r²SCAN with a U missed measured ones by 0.4 eV on average, and was from 1.0 too narrow to 0.4 too wide.", "r²SCAN+U can choose the wrong magnetic order, or give one to a crystal that really has none."], "caution": "The crystal's structure or ground state is in some doubt; see the notes after the results.", "values": {"mean_charges_e": {"Ba": 1.6, "Cu": 1.12, "O": -1.23, "Cl": -0.82}, "mean_basin_volumes_Å3": {"Ba": 24.8, "Cu": 12.6, "O": 13.8, "Cl": 34.3}}, "structure": {"cell": {"a": 5.514, "c": 14.014}, "sites": [["Ba", "4e", 0, 0, 0.3621], ["Cu", "2a", 0, 0, 0], ["Cu", "4c", 0, 0.5, 0], ["O", "8h", 0.2481, 0.2481, 0], ["Cl", "4d", 0, 0.5, 0.25]], "relaxed_in": "r²SCAN+U (U = 3 eV on Cu)", "starting_structure": "a measured one from the Crystallography Open Database"}, "ground_state": {"method": "r²SCAN+U", "program": "our DFT code", "energy_above_hull_meV_per_atom": 0, "magnetic_order": "ferrimagnetic", "kind_of_order_is_decided_in_this_method": false}, "notes_on_the_results": {"notes": ["The remaining notes are on the crystal's structure and ground state.", "The magnetic order is undecided, since the lowest states are too close to rank with confidence."]}, "run_times": {"this_property": ["Our DFT code, r²SCAN+U single point with Bader charges (11 atoms, 200 k-points, spin-polarised): 67 s on 4 vCPUs (AMD EPYC)."]}}